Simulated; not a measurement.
{"title": "First ligand exchange, on Ge(100)-(2×1), with one OH and one H on each dimer, and every OH on the same side of the row: SiMe₃(NMe₂) binds at O–H and loses NMe₂ as HNMe₂", "sort": "first ligand exchange", "process": "Steps of this sort occur in an inhibitor's adsorption for area-selective deposition. These molecules and this surface are one of many combinations that were calculated for comparison, and need not be a working process.", "equation": "O–H* + SiMe₃(NMe₂) → O–SiMe₃* + HNMe₂", "notation": "A star marks what is bound to the surface. Me is methyl and NMe₂ is dimethylamido.", "surface": "Ge(100)-(2×1), with one OH and one H on each dimer, and every OH on the same side of the row", "molecules": ["SiMe₃(NMe₂), (dimethylamino)trimethylsilane (DMATMS)", "HNMe₂, dimethylamine"], "series": [{"series": "on several surfaces: SiMe₃(NMe₂) binds at X–H and loses NMe₂ as HNMe₂", "what_changes": "the surface", "here": "Ge(100)-(2×1), with one OH and one H on each dimer, and every OH on the same side of the row"}, {"series": "on Ge(100)-(2×1), with one OH and one H on each dimer, and every OH on the same side of the row: a precursor of Si binds at O–H and loses NMe₂ as HNMe₂", "what_changes": "the rest of the precursor", "here": "SiMe₃(NMe₂)"}], "method": {"slab": "The slab was cut from the bulk crystal, with 7 atomic layers and an H-capped back. The lowest 2 layers and their H are held. The best arrangements from annealing with the learned potential PET-MAD-S were at most 0.01 eV lower in DFT. The cell has r²SCAN+rVV10's own lattice constants. For this record DFT relaxed all but the 32 held atoms of the slab's 84 (Ge₅₆H₂₄O₄), in a periodic cell of 11.31 by 11.31 Å at 90° (1.28 nm²) that is 30 Å high.", "dft": "Plane-wave PAW DFT in our DFT code, with a cutoff of 540 eV (around which the plane waves fade out), a 2×2 mesh of k-points shifted from Γ by 0.5 and 0.5 of a step, Gaussian smearing of 0.01 eV and a dipole correction. Each gas is one molecule in a box, at the same cutoff. Structures were converged on r²SCAN+rVV10's own forces, to 0.03 eV/Å unless a doubt says otherwise, by our optimiser, in which a learned potential only chooses the next point. Each energy is then a single point with a search for lower electronic states, magnetic ones included. The values in HSE06-D3(BJ), rev-vdW-DF2, RPBE and ωB97M-V are such single points on r²SCAN+rVV10's structures, and not those methods' own minima or saddles. RPBE has no dispersion term, so can put a state that dispersion binds, as it does a large adsorbed molecule, far too high.", "search": "Paths were searched with the potential PET-MAD (PET-MAD-S 1.6, learned from r²SCAN without spin), with D3(BJ) added. From 1 choice of reacting atoms it relaxed 209 poses with the bonds half made, tried to climb from 21 of them to saddles, and drove the bonds from 20 other starts, and found 40 paths, repeats included. A second learned potential made 136 further searches for saddles and relaxed 200 poses of the adsorbed gas. The path that is given began as the second potential's proposal. 5 of the lowest paths were then tried in DFT. The record gives one that runs downhill from the gas if there is one, and otherwise the lowest, preferring those without side reactions. Each saddle has a negative curvature in DFT, and was followed down on both sides. A lower path, or another reaction altogether, may exist. Any barrier between the gas and the path's start wasn't searched for in DFT.", "clusters": "A value “on a cluster” is the slab's in ωB97M-V, plus the named method's less ωB97M-V's on C5H19GeNOSi, which is cut from each structure around the reacting atoms, with H on its 3 cut bonds. A gas is its own cluster. Those runs are our DFT code's, all-electron and scalar-relativistic, with the functionals in x2c-TZVPPall with added diffuse functions, and with no counterpoise correction. CCSD(T) is on restricted Hartree–Fock orbitals, with a frozen core and frozen natural orbitals, in x2c-TZVPPall, and MP2 adds the step to x2c-QZVPPall with diffuse functions, without extrapolating. Whatever the cluster leaves out, such as most of a molecule's binding by dispersion, stays the hybrid's. As a test of the cut, the change from r²SCAN+rVV10 to ωB97M-V in the barrier differs by 0.03 eV between cluster and slab, or 4% of that value.", "zero_point_terms": "They are harmonic, from the vibrations of 10 atoms at and around the reacting bonds, with all the others held. Each is for r²SCAN+rVV10's own states, and needn't suit a method whose value is between others. None is given for a value whose free molecule isn't wholly among those atoms.", "warnings": "The optimiser's points go through the program's interface for dynamics, which can warn of a trajectory's energy whenever the search jumps to an unrelated structure. A real change of electronic state at a given structure shows against its single point, and is then listed as a doubt."}, "known_errors": ["This sort of step missed our check against measurements. Against 4 measured apparent activation energies, of silanes with silica's OH and of water with Al–CH₃, with zero-point terms added, r²SCAN+rVV10 was off by 0.27 eV on average (31% of their mean size), and too low in 2. On the same structures the error was 0.26 eV (30%) in HSE06-D3(BJ), 0.28 eV (33%) in rev-vdW-DF2, 0.48 eV (56%) in RPBE. Of 5 differences over 0.3 eV between those cases, r²SCAN+rVV10 had the right sign in 3, and was off by 0.45 eV (55%) on average. One reference was measured in supercritical CO₂, and one is our slope through two measured rates. No barrier of a metal precursor, or on a nitride, was checked. As a rough test of energies, one molecule's ligand exchanges in r²SCAN+rVV10 released this share of a whole cycle's measured heat, which includes the film's condensation: 72% for Al₂O₃.", "In 97 random steps of this kind, searched with one potential, a second search with twice the tries found a path more than 0.1 eV lower, or one with no barrier, in 16, where barriers averaged 0.9 eV. Three slower ones hadn't ended, and neither search can find a mechanism that wasn't among its routes.", "On our structures, mostly of non-metals, VASP's single points repeated 133 of r²SCAN+rVV10's barriers to 0.008 eV on average (1% of their mean size), and 159 reaction energies to 0.012 eV (1%). A finer k-mesh moved such values by under 0.01 eV on average (under 1%), and by 0.17 eV at most.", "Energies are electronic ones, extrapolated to no smearing, with no zero-point, thermal or entropy terms and no spin–orbit coupling. They hold for this slab and coverage, and the slab's size wasn't varied for this case."], "reacting_bonds": {"site_and_mechanism": "at an OH bonded to one Ge, with that group's own hydrogen", "bonds_to_form": ["H82–N99", "Si85–O81"], "bonds_to_break": ["O81–H82"], "bonds_free_to_break_or_stay": ["Si85–N99"]}, "outcome": "One saddle was found on the path.", "values": [{"quantity": "barrier", "definition": "The energy of the saddle less that of the adsorbed complex. The path itself starts 0.05 eV above the latter, and no barrier between those two was calculated.", "eV": {"r²SCAN+rVV10": 0.68, "CCSD(T) on a cluster": 0.69, "HSE06-D3(BJ)": 0.76, "rev-vdW-DF2": 0.68, "RPBE": 0.92, "ωB97M-V": 0.7}, "agreement": "The slab's 4 methods with dispersion span 0.08 eV, or 12% of r²SCAN+rVV10's value.", "zero_point_term_to_add_eV": {"r²SCAN+rVV10": 0.03}}, {"quantity": "saddle's energy from the gas", "definition": "The energy of the saddle less that of the reactants apart. It's negative where the saddle lies below the gas's level.", "eV": {"r²SCAN+rVV10": -0.16, "CCSD(T) on a cluster": -0.12, "HSE06-D3(BJ)": -0.11, "rev-vdW-DF2": -0.14, "RPBE": 1.05, "ωB97M-V": -0.09}, "agreement": "The slab's 4 methods with dispersion agree on the sign, and span 0.07 eV, or 44% of r²SCAN+rVV10's value. RPBE, without dispersion, has the opposite sign to r²SCAN+rVV10."}, {"quantity": "reverse barrier", "definition": "The energy of the saddle less that of the path's end.", "eV": {"r²SCAN+rVV10": 1.12, "CCSD(T) on a cluster": 1.19, "HSE06-D3(BJ)": 1.23, "rev-vdW-DF2": 1.02, "RPBE": 1.29, "ωB97M-V": 1.2}, "agreement": "The slab's 4 methods with dispersion span 0.21 eV, or 19% of r²SCAN+rVV10's value.", "zero_point_term_to_add_eV": {"r²SCAN+rVV10": -0.02}}, {"quantity": "largest rise", "definition": "Each method's own largest rise from one state to a later one, between the reactants and the products, among the states that it calculated. In r²SCAN+rVV10 it's from the adsorbed complex to the saddle.", "eV": {"r²SCAN+rVV10": 0.68, "CCSD(T) on a cluster": 0.69, "HSE06-D3(BJ)": 0.76, "rev-vdW-DF2": 0.68, "RPBE": 1.05, "ωB97M-V": 0.7}, "agreement": "The slab's 4 methods with dispersion span 0.08 eV, or 12% of r²SCAN+rVV10's value.", "zero_point_term_to_add_eV": {"r²SCAN+rVV10": 0.03}}, {"quantity": "adsorption energy", "definition": "The energy of the adsorbed complex less that of the reactants apart. It's negative where the gas binds, before it reacts. Only places near the reacting sites were searched.", "eV": {"r²SCAN+rVV10": -0.84, "CCSD(T) on a cluster": -0.81, "HSE06-D3(BJ)": -0.86, "rev-vdW-DF2": -0.82, "RPBE": 0.14, "ωB97M-V": -0.79}, "agreement": "The slab's 4 methods with dispersion agree on the sign, and span 0.07 eV, or 8% of r²SCAN+rVV10's value. RPBE, without dispersion, has the opposite sign to r²SCAN+rVV10."}, {"quantity": "reaction energy", "definition": "The energy of the products apart less that of the reactants apart. It's negative where the step releases energy. The surface after was relaxed from this path's end, and may not be in its lowest form.", "eV": {"r²SCAN+rVV10": -0.93, "CCSD(T) on a cluster": -0.96, "HSE06-D3(BJ)": -0.98, "rev-vdW-DF2": -0.86, "RPBE": -0.43, "ωB97M-V": -0.95}, "agreement": "The slab's 4 methods with dispersion agree on the sign, and span 0.12 eV, or 13% of r²SCAN+rVV10's value. RPBE, without dispersion, has the same sign as r²SCAN+rVV10."}, {"quantity": "reaction energy before anything leaves", "definition": "The energy of the path's end less that of the reactants apart.", "eV": {"r²SCAN+rVV10": -1.28, "CCSD(T) on a cluster": -1.31, "HSE06-D3(BJ)": -1.34, "rev-vdW-DF2": -1.16, "RPBE": -0.24, "ωB97M-V": -1.29}, "agreement": "The slab's 4 methods with dispersion agree on the sign, and span 0.18 eV, or 14% of r²SCAN+rVV10's value. RPBE, without dispersion, has the same sign as r²SCAN+rVV10."}, {"quantity": "desorption energy of what leaves", "definition": "The energy of the products apart less that of the path's end. It includes the surface's relaxation afterwards, and no barrier to it was searched for.", "eV": {"r²SCAN+rVV10": 0.35, "CCSD(T) on a cluster": 0.35, "HSE06-D3(BJ)": 0.35, "rev-vdW-DF2": 0.3, "RPBE": -0.2, "ωB97M-V": 0.35}, "agreement": "The slab's 4 methods with dispersion agree on the sign, and span 0.05 eV, or 14% of r²SCAN+rVV10's value. RPBE, without dispersion, has the opposite sign to r²SCAN+rVV10."}], "notes": ["Where two minima follow each other on the path, the saddle between them wasn't located. They can differ in conformation or in bonding.", "A separate search over sites and conformers found no product of this equation alone that lies more than 0.05 eV below this path's.", "No rate is given, since the barrier or the vibrations that were calculated don't support one."], "states": {"about": "All of these are r²SCAN+rVV10's, unless a key names another method. An atom's number is its place in the cell, and a bonded neighbour is any atom within about 1.3 times the sum of the covalent radii, which at a saddle can be a mere contact. Energies count from the surface before the step, with any arriving gas far away. An imaginary wavenumber is from DFT's curvature along a direction that the optimiser's model gave, so its size is a lower limit. Stiff vibrations are the harmonic ones above 1300 cm⁻¹, of the atoms around the reacting bonds alone. Bader's charges are left out where their basins were doubtful, and on a slab with covalent bonds between like atoms, where their signs can mislead. Löwdin's are on another scale, and are too positive by the electrons that their orbitals miss, as their mean shows. A slab's gap and edges are those of the whole thin slab at its k-points, surface states and underside included, so they aren't the material's own. Those points omit Γ, so they can overstate even the slab's gap, and serve only to compare states. Where a molecule has no bound empty level, its LUMO is a state of its box. The dipole is the whole cell's, and is positive where its positive end is on top.", "in_order": [{"state": "the surface before the step", "is": "a minimum", "lengths_Å": {"O81–H82": 0.96}, "stiff_vibrations_per_cm": [3786], "bonded_neighbours_Å": {"O81": "H82 0.96, Ge55 1.80", "H82": "O81 0.96"}, "loewdin_charges_e": {"O81": -0.72, "H82": 0.42, "mean of all atoms": 0.03}, "gap_eV": {"r²SCAN+rVV10": 1.4, "HSE06-D3(BJ)": 1.8}, "band_edges_from_the_vacuum_eV": {"r²SCAN+rVV10": {"highest_filled": -5.07, "lowest_empty": -3.67}, "HSE06-D3(BJ)": {"highest_filled": -5.31, "lowest_empty": -3.5}}, "dipole_e_Å": -0.13}, {"state": "the arriving gas", "is": "a molecule of SiC₅H₁₅N", "lengths_Å": {"Si85–N99": 1.73}, "bonded_neighbours_Å": {"Si85": "N99 1.73, C90 1.87, C86 1.87, C94 1.88", "N99": "C100 1.45, C98 1.45, Si85 1.73"}, "loewdin_charges_e": {"Si85": 1.33, "N99": -0.48, "mean of all atoms": 0.03}, "homo_lumo_gap_eV": {"r²SCAN+rVV10": 4.76, "HSE06-D3(BJ)": 5.13}}, {"state": "the adsorbed complex", "is": "a minimum off the path, the lowest that was found with the gas whole, which may lie at another site", "energy_eV": -0.84, "lengths_Å": {"Si85–N99": 1.77, "N99–H82": 1.66, "Si85–H82": 2.63}, "stiff_vibrations_per_cm": [2780], "bonded_neighbours_Å": {"H82": "O81 1.01", "Si85": "N99 1.77, C90 1.86, C86 1.86, C94 1.87", "N99": "C98 1.46, C100 1.46, Si85 1.77"}, "loewdin_charges_e": {"H82": 0.36, "Si85": 1.31, "N99": -0.45, "mean of all atoms": 0.03}, "gap_eV": {"r²SCAN+rVV10": 1.38, "HSE06-D3(BJ)": 1.78}, "dipole_e_Å": 0.18}, {"state": "the path's start", "is": "a minimum", "energy_eV": -0.79, "lengths_Å": {"H82–N99": 1.67, "Si85–O81": 3.54, "O81–H82": 1.01, "Si85–N99": 1.77}}, {"state": "the saddle", "is": "a saddle", "energy_eV": -0.16, "lengths_Å": {"H82–N99": 1.04, "Si85–O81": 2.28, "O81–H82": 1.73, "Si85–N99": 1.92}, "angles_deg": {"O81–H82–N99": 123, "Si85–N99–H82": 96, "H82–O81–Si85": 68, "N99–Si85–O81": 71}, "imaginary_wavenumber_per_cm": 101, "stiff_vibrations_per_cm": [1495, 3112], "bonded_neighbours_Å": {"O81": "Ge55 1.74, Si85 2.28", "H82": "N99 1.04", "Si85": "C86 1.86, C90 1.87, C94 1.91, N99 1.92, O81 2.28", "N99": "H82 1.04, C100 1.48, C98 1.48, Si85 1.92"}, "loewdin_charges_e": {"O81": -0.81, "H82": 0.34, "Si85": 1.3, "N99": -0.3, "mean of all atoms": 0.03}, "gap_eV": {"r²SCAN+rVV10": 1.36, "HSE06-D3(BJ)": 1.76}, "dipole_e_Å": 0.34}, {"state": "intermediate 1", "is": "a minimum", "energy_eV": -0.29, "lengths_Å": {"H82–N99": 1.02, "Si85–O81": 1.78, "O81–H82": 1.99, "Si85–N99": 2.13}}, {"state": "the path's end", "is": "a minimum", "energy_eV": -1.28, "lengths_Å": {"H82–N99": 1.01, "Si85–O81": 1.66, "O81–H82": 5.19, "Si85–N99": 5.21}, "stiff_vibrations_per_cm": [1485, 3516], "bonded_neighbours_Å": {"O81": "Si85 1.66, Ge55 1.79", "H82": "N99 1.01", "Si85": "O81 1.66, C90 1.86, C86 1.86, C94 1.86", "N99": "H82 1.01, C98 1.44, C100 1.45"}, "loewdin_charges_e": {"O81": -0.77, "H82": 0.3, "Si85": 1.41, "N99": -0.39, "mean of all atoms": 0.03}, "gap_eV": {"r²SCAN+rVV10": 1.39, "HSE06-D3(BJ)": 1.79}, "dipole_e_Å": -0.15}, {"state": "the surface after the step", "is": "a minimum", "lengths_Å": {"Si85–O81": 1.66}, "bonded_neighbours_Å": {"O81": "Si85 1.66, Ge55 1.79", "Si85": "O81 1.66, C90 1.86, C94 1.86, C86 1.86"}, "loewdin_charges_e": {"O81": -0.77, "Si85": 1.41, "mean of all atoms": 0.03}, "gap_eV": {"r²SCAN+rVV10": 1.39, "HSE06-D3(BJ)": 1.79}, "band_edges_from_the_vacuum_eV": {"r²SCAN+rVV10": {"highest_filled": -4.98, "lowest_empty": -3.58}, "HSE06-D3(BJ)": {"highest_filled": -5.21, "lowest_empty": -3.41}}, "dipole_e_Å": -0.07}, {"state": "the leaving gas", "is": "a molecule of C₂H₇N", "lengths_Å": {"H82–N99": 1.01}, "stiff_vibrations_per_cm": [1477, 3517], "bonded_neighbours_Å": {"H82": "N99 1.01", "N99": "H82 1.01, C98 1.45, C100 1.45"}, "loewdin_charges_e": {"H82": 0.31, "N99": -0.41, "mean of all atoms": 0.04}, "homo_lumo_gap_eV": {"r²SCAN+rVV10": 5.15, "HSE06-D3(BJ)": 5.61}}]}, "structures": {"about": "Positions in Å of the reacting groups and the atoms that hold them, with the vacuum along +z. The slab is periodic in its plane, so two bonded atoms may be printed a cell apart. The minima and saddles are r²SCAN+rVV10's.", "the path's start": "Ge55 0.61 -0.45 15.27; O81 0.56 0.42 16.83; H82 -0.12 0.15 17.53; Si85 -0.46 -1.25 19.77; C86 -0.25 -2.72 18.65; H87 0.37 -2.46 17.78; H88 0.27 -3.53 19.18; H89 -1.20 -3.11 18.29; C90 1.20 -0.64 20.36; H91 1.76 -1.47 20.79; H92 1.12 0.13 21.13; H93 1.79 -0.24 19.53; C94 -1.57 -1.69 21.21; H95 -1.73 -0.83 21.87; H96 -1.12 -2.49 21.82; H97 -2.54 -2.05 20.87; C98 -2.50 -0.19 18.23; N99 -1.17 0.05 18.81; C100 -1.07 1.42 19.31; H101 -2.60 -1.23 17.90; H102 -2.65 0.46 17.36; H103 -3.30 0.02 18.95; H104 -0.06 1.62 19.67; H105 -1.79 1.62 20.12; H106 -1.28 2.12 18.49", "the saddle": "Ge55 0.63 -0.44 15.35; O81 0.49 0.27 16.94; H82 -0.90 1.08 17.58; Si85 -0.05 -0.48 19.02; C86 -0.16 -2.21 18.33; H87 0.32 -2.35 17.37; H88 0.33 -2.88 19.05; H89 -1.20 -2.54 18.25; C90 1.59 0.31 19.42; H91 1.88 0.11 20.45; H92 1.56 1.40 19.29; H93 2.37 -0.05 18.74; C94 -0.79 -0.76 20.75; H95 -0.74 0.12 21.40; H96 -0.21 -1.54 21.25; H97 -1.83 -1.11 20.75; C98 -2.63 0.06 17.97; N99 -1.40 0.75 18.43; C100 -1.70 1.86 19.35; H101 -2.38 -0.66 17.20; H102 -3.34 0.80 17.58; H103 -3.09 -0.47 18.81; H104 -0.78 2.32 19.68; H105 -2.24 1.48 20.21; H106 -2.32 2.60 18.83", "the path's end": "Ge55 0.60 -0.49 15.24; O81 0.43 0.25 16.86; H82 -4.12 1.88 18.76; Si85 -0.39 -0.24 18.22; C86 -0.06 -2.04 18.55; H87 1.00 -2.23 18.72; H88 -0.62 -2.38 19.43; H89 -0.40 -2.67 17.72; C90 0.27 0.84 19.59; H91 -0.24 0.64 20.54; H92 0.12 1.90 19.35; H93 1.34 0.68 19.74; C94 -2.21 0.07 17.97; H95 -2.37 1.10 17.65; H96 -2.77 -0.11 18.89; H97 -2.64 -0.59 17.21; C98 -5.88 2.85 18.54; N99 -4.65 2.59 19.25; C100 -3.85 3.78 19.46; H101 -6.48 1.95 18.44; H102 -5.74 3.26 17.52; H103 -6.49 3.57 19.10; H104 -2.90 3.51 19.92; H105 -4.37 4.45 20.14; H106 -3.63 4.34 18.53"}, "run_times": ["search for the step's paths with the learned potential PET-MAD and D3(BJ) (106 atoms): 1,799 s on 16 vCPUs (AMD EPYC).", "first guesses at the step's saddles with the learned potential PET-MAD and D3(BJ) (106 atoms): 355 s on 16 vCPUs (AMD EPYC).", "searches for saddles and their ends with a learned potential, and not DFT, 3 runs (106 atoms): 35 to 115 s each on one shared H100.", "turning groups about their bonds, with no energies: 3 s on 4 vCPUs (AMD EPYC).", "relaxations with a learned potential, and not DFT, 2 runs (96 to 106 atoms): 24 to 30 s each on one shared H100.", "checks of the proposed structures with the learned potential PET-MAD and D3(BJ), 2 runs (106 atoms): 57 to 121 s each on 8 vCPUs (AMD EPYC).", "r²SCAN+rVV10 relaxation in our DFT code, with the learned potential PET-MAD choosing the steps, 11 runs (84 to 106 atoms): 74 to 181 s each on 16 vCPUs (AMD EPYC, Intel Xeon).", "r²SCAN+rVV10 single point in our DFT code, with a search for lower electronic states, 15 runs (84 to 106 atoms): 172 to 260 s each on 16 vCPUs (AMD EPYC, Intel Xeon).", "r²SCAN+rVV10 relaxation of a molecule in our DFT code, with the learned potential PET-MAD choosing the steps, 3 runs (10 to 22 atoms): 17 to 40 s each on 8 vCPUs (AMD EPYC, Intel Xeon).", "r²SCAN+rVV10 single point of a molecule in our DFT code, with a search for lower electronic states, 3 runs (10 to 22 atoms): 19 to 52 s each on 8 vCPUs (AMD EPYC).", "r²SCAN+rVV10 search for saddles and their ends in our DFT code, with the learned potential PET-MAD choosing the steps, 2 runs (106 atoms): 850 to 1,434 s each on 16 vCPUs (AMD EPYC).", "search for the lowest product with the learned potential PET-MAD and D3(BJ) (106 atoms): 371 s on 16 vCPUs (AMD EPYC).", "rev-vdW-DF2 single point of a molecule in our DFT code, with a search for lower electronic states, 2 runs (10 to 22 atoms): 17 to 30 s each on 8 vCPUs (AMD EPYC).", "RPBE single point of a molecule in our DFT code, with a search for lower electronic states, 2 runs (10 to 22 atoms): 12 to 18 s each on 8 vCPUs (AMD EPYC).", "HSE06-D3(BJ) single point of a molecule in our DFT code, with a search for lower electronic states (22 atoms): 15 s on one H200.", "ωB97M-V single point of a molecule in our DFT code, with a search for lower electronic states (22 atoms): 19 s on one H200.", "HSE06-D3(BJ) single point of a molecule in our DFT code, with a search for lower electronic states (10 atoms): 20 s on 8 vCPUs (AMD EPYC).", "ωB97M-V single point of a molecule in our DFT code, with a search for lower electronic states (10 atoms): 58 s on 8 vCPUs (AMD EPYC).", "rev-vdW-DF2 single point in our DFT code, with a search for lower electronic states (84 atoms): 133 s on 16 vCPUs (AMD EPYC).", "RPBE single point in our DFT code, with a search for lower electronic states (84 atoms): 112 s on 16 vCPUs (AMD EPYC).", "HSE06-D3(BJ) single point in our DFT code, with a search for lower electronic states (84 atoms): 27 s on one H200.", "ωB97M-V single point in our DFT code, with a search for lower electronic states (84 atoms): 67 s on one H200.", "rev-vdW-DF2 single points on 4 structures in our DFT code, with a search for lower electronic states (106 atoms): 610 s on 16 vCPUs (AMD EPYC).", "RPBE single points on 4 structures in our DFT code, with a search for lower electronic states (106 atoms): 666 s on 16 vCPUs (AMD EPYC).", "HSE06-D3(BJ) single points on 4 structures in our DFT code, with a search for lower electronic states (106 atoms): 103 s on one H200.", "ωB97M-V single points on 4 structures in our DFT code, with a search for lower electronic states (106 atoms): 258 s on one H200.", "r²SCAN+rVV10 force constants by finite differences in our DFT code, 5 runs (84 to 106 atoms): 596 to 2,387 s each on 16 vCPUs (AMD EPYC, Intel Xeon).", "r²SCAN+rVV10 force constants by finite differences in our DFT code, 2 runs (10 to 22 atoms): 70 to 278 s each on 8 vCPUs (AMD EPYC).", "single points of a molecule or a capped cluster in HSE06-D3(BJ), ωB97M-V, r²SCAN+rVV10, in a triple-zeta basis, in our DFT code, 7 runs (6 to 28 atoms): 6 to 32 s each on 8 vCPUs (AMD EPYC, Intel Xeon).", "CCSD(T) of a molecule or a capped cluster in a triple-zeta basis, with MP2 in a quadruple-zeta one, in our DFT code, 2 runs (6 to 10 atoms): 11 to 14 s each on 8 vCPUs (AMD EPYC).", "CCSD(T) of a molecule or a capped cluster in a triple-zeta basis, with MP2 in a quadruple-zeta one, in our DFT code, 2 runs (18 to 22 atoms): 53 to 71 s each on 16 vCPUs (AMD EPYC).", "CCSD(T) of a molecule or a capped cluster in a triple-zeta basis, with MP2 in a quadruple-zeta one, in our DFT code, 3 runs (28 atoms): 99 to 177 s each on 32 vCPUs (AMD EPYC, Intel Xeon)."]}